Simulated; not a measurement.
{"formula": "NdAu2In4", "space_group": "Pnma", "property": "plasma frequency and Fermi velocity", "method": {"name": "r²SCAN", "program": "Our DFT code and BoltzTraP2 26.3.1", "known_error": "In our tests on 28 metals, its plasma frequencies missed the measured ones by 13% in the median and were mostly too high, most of all in the magnets Fe and FeSn, at 1.7 and 2.6 times the measured."}, "notes": ["BoltzTraP2 interpolated the bands from 7704 irreducible k-points. The sums over the Fermi surface are at 300 K, without spin–orbit coupling. The plasma frequency is Drude's, unscreened. All electrons are taken to have one mean free path λ, which isn't calculated. Correlations that make electrons heavier are left out.", "The remaining notes are on the crystal's structure and ground state.", "Nd is calculated as trivalent, with its 4f electrons held in the core, so their moment and levels are left out. Its PAW file is pslibrary's, regenerated with an added f projector that was set by agreement with VASP.", "The ground state's values with spin–orbit coupling are our DFT code's without it, plus the changes that VASP finds in r²SCAN, since our DFT code can't add it with our PAW files that hold 4f electrons in the core."], "values": {"plasma_frequency_eV": 3.2, "rms_fermi_velocity_1e5_m_per_s": 5.69, "resistivity_times_mean_free_path_1e-16_ohm_m2": 29.0, "lowest_plasma_frequency_eV": 2.43, "highest_plasma_frequency_eV": 4.2, "resistivity_times_mean_free_path_along_best_axis_1e-16_ohm_m2": 16.9, "resistivity_times_mean_free_path_along_worst_axis_1e-16_ohm_m2": 48.3}, "structure": {"cell": {"a": 18.516, "b": 4.628, "c": 7.534}, "sites": [["Nd", "4c", 0.143, 0.25, 0.03], ["Au", "4c", 0.2162, 0.25, 0.5379], ["Au", "4c", 0.4628, 0.25, 0.7468], ["In", "4c", 0.0651, 0.25, 0.4791], ["In", "4c", 0.3115, 0.25, 0.2405], ["In", "4c", 0.3152, 0.25, 0.8288], ["In", "4c", 0.4651, 0.25, 0.3663]], "relaxed_in": "r²SCAN", "starting_structure": "a measured one from the Crystallography Open Database"}, "ground_state": {"method": "r²SCAN", "program": "our DFT code", "energy_above_hull_meV_per_atom": 12, "magnetic_order_without_4f_moments": "none"}, "notes_on_the_results": {"notes": ["The plasma frequency is 4.20 eV along b, 2.67 along c and 2.43 along a, with a root mean square of 3.20. On their own k-mesh, these sums have 0.28 states per eV and atom at the Fermi level.", "The resistivity times λ is 16.9 × 10⁻¹⁶ Ω m² along b, 42.6 along c and 48.3 along a, with a harmonic mean of 29.0."]}, "run_times": {"this_property": ["Our DFT code, r²SCAN single point with band energies, 29 runs (28 atoms, 84 k-points): from 19 s (bands at 33 k-points) to 3.0 min (bands at 642 k-points) on 16 vCPUs (AMD EPYC), summing to 66 min.", "BoltzTraP2, band interpolation and Boltzmann transport, 6 runs (28 atoms, 11 bands): from 2 s (33 irreducible k-points) to 68 s (2,838 irreducible k-points) on 4 vCPUs (AMD EPYC), summing to 88 s.", "BoltzTraP2, band interpolation and Boltzmann transport (28 atoms, 11 bands, 7,704 irreducible k-points): 3.3 min on 32 vCPUs (AMD EPYC).", "Together these used 20 vCPU-hours."]}}